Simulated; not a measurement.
{"fragment": "CH3C(O)2CHC(C)O", "formula": "C5H4O3", "face": "Rh(100)", "about": "Part of a network of reactions for the thermal atomic layer deposition of Rh on itself. The slab was cut from the crystal at rev-vdW-DF2's lattice (a = 3.811 Å), and is 7.6 Å thick, with its lowest 60% of atoms held. In rev-vdW-DF2 its surface energy is 14% above that of the lowest face that was tried, (111). In rev-vdW-DF2's tests of this slab with Cl, CO and an adatom, a finer k-mesh than the energies' moved an energy of adsorption by up to 0.01 eV (0.6%), a wider cell (where the site was the same) by 0.007 eV (0.4%), and more held layers by 0.02 eV (1.1%), where the percentages are of those energies' mean size.", "method": "Plane-wave PAW DFT. rev-vdW-DF2 made the structures and vibrations, from starts that learned potentials proposed, and r²SCAN+rVV10, optB88-vdW and RPBE are single points on those structures. optB88-vdW is close kin to rev-vdW-DF2, so their agreement shows little, and RPBE has no dispersion, so it binds large fragments too weakly. A star marks what is adsorbed. Each fragment is alone in its cell on a clean face, where a film that grows is crowded and rough. Energies are electronic, with no zero-point energy unless they say so. The slab is Rh80, with its lowest 48 atoms held, in a cell of 1.16 nm² by 25 Å, with a dipole correction. Its k-mesh is 2×2 shifted for structures and 3×3 for energies, which are extrapolated from a Gaussian smearing of 0.2 eV. Each energy had a search for lower electronic states. rev-vdW-DF2's also tested for a magnet, and the other methods have spin only where it found one. Free molecules and solids were relaxed in rev-vdW-DF2 too, in cells and meshes of their own, and each method has one cutoff for them and the slab. Atoms count as bonded within 1.22 times the sum of their covalent radii plus 0.1 Å, and hollows of different stacking aren't told apart. Wavenumbers are with the slab held still, so by the reduced mass the stretch of a bond to one of its atoms is too low, by up to about half where that atom is much the lighter.", "search": "The learned potential PET-MAD relaxed 112 starts, which were made by docking it at random sites. It then tried 96 changes to the lowest. Another learned potential relaxed 144 more starts. DFT relaxed 4 of the proposed structures.", "known_errors": ["Against 9 binding energies of H, O and small molecules on Ru, Rh and Ir, derived from measurements, the mean absolute error was 0.33 eV (29% of the mean size) in rev-vdW-DF2, 0.49 (43%) in r²SCAN+rVV10, 0.33 (29%) in optB88-vdW and 0.29 (25%) in RPBE. In rev-vdW-DF2, all of them were too strong. RPBE's error is mostly that of NH₃ and two alkanes, which it binds too weakly or not at all. In rev-vdW-DF2, 7 differences between them of over 0.2 eV (0.61 on average) were 25% off, and 100% had the right sign. So rev-vdW-DF2 missed our pass mark (0.2 eV and 25%, with differences under 50% off and 85% right in sign). Trends between faces are barely tested. No measured case had a halogen, a precursor or a large ligand, or was on Mo or a compound.", "A random 75 early fragments were searched again, about three times as hard and from another seed. In rev-vdW-DF2 that found a state over 0.1 eV lower (3% of a mean formation energy) in 6 of them, by at most 0.8 eV. The larger ones among them had had about 50 to 65 starts on PET-MAD, where later ones have 112."], "first_starts_that_became_something_else_on_PET-MAD": {"CH3C(O)CHC(C)O* + O*": 18, "cyclo[C(CH3)(O)CH(C(C)(O))O]*": 8, "CH3C(O)OCHC(C)O*": 4, "cyclo[C(CH3)(O)CHC(O)CO]*": 2, "others": 6}, "formation_energy_eV": {"reaction": "5 CH4(g) + 3 H2O(g) → CH3C(O)2CHC(C)O* + 11 H2(g)", "rev-vdW-DF2": 5.8, "r²SCAN+rVV10": 6.24, "optB88-vdW": 5.72, "RPBE": 8.44, "range": "2.72 eV, 42% of their mean size (0.52 eV without RPBE)", "signs": "agree"}, "in_rev-vdW-DF2": {"bonded": "C to 4 Rh; C to 1 Rh; O to 2 Rh (×2)", "bonds_to_the_slab_Å": {"C1–Rh(s)": [2.07, 2.07, 2.1, 2.18], "C4–Rh(s)": [2.12], "O11–Rh(s)": [2.04, 2.13], "O12–Rh(s)": [2.06, 2.1]}, "own_bonds_Å": {"C1–C2": 1.5, "C2–O3": 1.21, "C2–C4": 1.53, "C4–C6": 1.53, "C6–C7": 1.52, "C6–O11": 1.44, "C6–O12": 1.44}, "bader_charge_e": -1.39, "bader_charges_e": {"C1": -0.44, "C2": 1.01, "O3": -1.08, "C4": -0.13, "C6": 0.86, "C7": 0.03, "O11": -0.9, "O12": -0.9}, "work_function_eV": {"clean": 5.37, "with_it": 5.46}, "d_band_centre_of_the_bonded_atoms_when_clean_eV": -1.69, "largest_move_of_a_slab_atom_Å": 0.21, "wavenumbers_cm-1": "61 134 148 187 220 244 248 299 320 376 393 431 488 532 550 589 623 682 749 799 861 912 945 998 1039 1066 1139 1201 1349 1421 1423 1662 2957 2988 3038 3039", "poses_and_their_eV_above_it_on_the_structures_mesh": [["C to 4 Rh; C to 1 Rh; O to 2 Rh (×2)", 0.0], ["C to 4 Rh; C to 1 Rh; O to 1 Rh; O to 2 Rh", 0.08], ["C to 4 Rh; C to 2 Rh; O to 1 Rh (×2); C to 1 Rh; O to 2 Rh", 0.09], ["C to 4 Rh; C to 2 Rh; O to 1 Rh; C to 1 Rh; O to 2 Rh (×2)", 0.14]], "structure_Å": "C1 0.00 0.00 0.99; C2 0.50 0.30 2.37; O3 -0.09 0.25 3.43; C4 1.91 0.84 2.12; H5 2.12 1.73 2.73; C6 3.01 -0.21 2.29; C7 3.33 -0.51 3.75; H8 3.71 0.40 4.23; H9 2.42 -0.84 4.26; H10 4.09 -1.29 3.80; O11 4.23 0.17 1.62; O12 2.67 -1.45 1.64; Rh(s) 1.46 1.36 0.12; Rh(s) 1.32 -1.36 0.08; Rh(s) -1.25 1.36 0.06; Rh(s) -1.29 -1.32 0.06; Rh(s) 4.13 1.47 0.06; Rh(s) 4.19 -1.40 0.18"}, "run_times": ["a search for a fragment's poses with the learned potential PET-MAD (92 atoms): 1,361 s on 16 vCPUs (Intel Xeon).", "relaxations with a learned potential, and not DFT (92 atoms): 32 s on one shared H100.", "rev-vdW-DF2 relaxation of a slab, 5 runs (80 to 92 atoms): 67 to 443 s each on 16 vCPUs (Intel Xeon).", "rev-vdW-DF2 single point on a slab, with a search for lower electronic states, 4 runs (80 to 92 atoms): 36 to 898 s each on 16 vCPUs (AMD EPYC, Intel Xeon).", "r²SCAN+rVV10 single point on a slab, with a search for lower electronic states, 2 runs (80 to 92 atoms): 157 to 257 s each on 16 vCPUs (AMD EPYC).", "optB88-vdW single point on a slab, with a search for lower electronic states, 2 runs (80 to 92 atoms): 87 to 129 s each on 16 vCPUs (AMD EPYC, Intel Xeon).", "RPBE single point on a slab, with a search for lower electronic states, 2 runs (80 to 92 atoms): 94 to 153 s each on 16 vCPUs (AMD EPYC, Intel Xeon).", "rev-vdW-DF2 force constants of an adsorbate by finite differences in the DFT code, 2 runs (92 atoms): 1,074 to 1,134 s each on 16 vCPUs (AMD EPYC)."]}